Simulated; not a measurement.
{"formula": "Ba2Au3Sn5", "space_group": "C2/c", "property": "relaxed structure and formation energy", "method": {"name": "r²SCAN", "program": "dft", "known_error": "On alloys and other crystals with few anions or none in our tests, it missed measured formation enthalpies by 0.05 eV per atom and volumes by 1.5% on average. Its competing phases and elements may have used any of our builds. Put on one zero, their energies agreed within 0.13 meV per atom in nine of ten, but about one magnetic run in fifty ended in another state."}, "notes": ["The values with spin–orbit coupling rest on a further run, with no atom moved. All the others leave it out.", "The hull is built from a list of measured and predicted phases of these elements, in the same method. Most of those were relaxed by a learned potential and then loosely by DFT, which in a few left the potential's cell as it was.", "In our tests the cohesive energies of 22 transition metals missed by 0.4 eV per atom on average, and a compound carries its elements' errors in proportion.", "The states at the Fermi level are averaged over about 0.1 eV.", "A label such as Au1 counts that element's sites, in the structure's order.", "The formation energy is relative to bcc Ba, fcc Au and grey Sn.", "r²SCAN puts grey tin, the reference for Sn, about 0.1 eV per atom too far below white tin, the metal (against the real difference in Mehl et al., arXiv:2010.07168). So a metal's formation energy can be about 0.1 eV too high for each Sn atom, as our fit to measured intermetallics also finds, with a wide scatter. That changes its energy above the hull only where elemental Sn is a competing phase."], "values": {"formation_energy_eV_per_atom": -0.601, "energy_above_hull_meV_per_atom": 0, "cohesive_energy_eV_per_atom": 3.67, "band_gap_eV": 0.0, "states_at_fermi_level_per_eV_per_atom": 0.26, "unenhanced_sommerfeld_coefficient_mJ_per_K2_per_mol_of_atoms": 0.62, "density_g_per_cm3": 8.85, "volume_Å3_per_atom": 27.37, "magnetic_order": "none", "formation_energy_with_spin_orbit_eV_per_atom": -0.609, "band_gap_with_spin_orbit_eV": 0.0, "states_at_fermi_level_with_spin_orbit_per_eV_per_atom": 0.27, "dimensions_of_bonding": 3, "is_polar": false, "nearest_neighbours_Å": {"Au–Sn": 2.74, "Ba–Sn": 3.56}, "neighbours": {"Ba": "10 Sn at 3.56 to 3.87 Å and 6 Au at 3.61 to 3.92 Å [1 more Sn at 4.37 Å]", "Au1": "5 Sn (2 at 2.80, 2 at 2.82 and 1 at 3.15 Å), 2 Au at 3.52 Å and 4 Ba (2 at 3.61 and 2 at 3.92 Å) [1 more Sn at 3.84 Å]", "Au2": "5 Sn at 2.74 to 2.88 Å and 4 Ba at 3.67 to 3.85 Å", "Sn1": "3 Au (2 at 2.83 and 1 at 3.15 Å), 5 Sn (2 at 3.06, 2 at 3.50 and 1 at 3.55 Å) and 4 Ba (2 at 3.67 and 2 at 3.79 Å) [distorted cuboctahedron]", "Sn2": "4 Au (2 at 2.82 and 2 at 2.88 Å), 4 Sn (1 at 3.24, 2 at 3.49 and 1 at 3.55 Å) and 4 Ba (2 at 3.75 and 2 at 3.79 Å) [distorted cuboctahedron]", "Sn3": "2 Au at 2.81 Å, 5 Sn (2 at 2.98, 1 at 3.24 and 2 at 3.50 Å) and 4 Ba (2 at 3.68 and 2 at 3.87 Å) [1 more Au at 3.84 Å]", "Sn4": "3 Au (1 at 2.74, 1 at 2.80 and 1 at 2.82 Å), 2 Sn at 2.98 and 3.06 Å and 4 Ba at 3.56 to 3.83 Å [1 more Ba at 4.37 Å]"}, "lowest_mixture_of_other_formulas": [{"formula": "BaAu2Sn2", "space_group": "P4/nmm", "share_of_atoms": 0.5, "formation_energy_eV_per_atom": -0.641}, {"formula": "BaAuSn3", "space_group": "I4mm", "share_of_atoms": 0.5, "formation_energy_eV_per_atom": -0.558, "structure_is_from": "the Materials Project"}], "energy_above_that_mixture_meV_per_atom": -1}, "structure": {"cell": {"a": 13.248, "b": 13.773, "c": 6.978, "beta": 120.71}, "sites": [["Ba", "8f", 0.2493, 0.1263, 0.2566], ["Au", "4e", 0, 0.0169, 0.25], ["Au", "8f", 0.1271, 0.3748, 0.1374], ["Sn", "4e", 0, 0.2453, 0.25], ["Sn", "4e", 0, 0.5033, 0.25], ["Sn", "4e", 0, 0.7384, 0.25], ["Sn", "8f", 0.1336, 0.1134, 0.6563]], "relaxed_in": "r²SCAN", "before_relaxation": {"source": "a calculated one from the Alexandria database", "space_group": "C2/c", "cell": {"a": 13.416, "b": 14.048, "c": 6.993, "beta": 121.1}, "sites": [["Ba", "8f", 0.2453, 0.1251, 0.2475], ["Au", "4e", 0, 0.0055, 0.25], ["Au", "8f", 0.1302, 0.3766, 0.1342], ["Sn", "4e", 0, 0.2539, 0.25], ["Sn", "4e", 0, 0.5008, 0.25], ["Sn", "4e", 0, 0.7401, 0.25], ["Sn", "8f", 0.1312, 0.1157, 0.6393]]}}, "notes_on_the_results": {"notes": ["DFT reaches this structure both by itself and after a learned potential has taken the relaxation's first steps. No distortion of lower symmetry was looked for, except any that an order of spins or orbitals brings, so the crystal may be unstable against one.", "Another structure of this formula, one from Alexandria in space group Ibam, lies 1 meV per atom above the crystal, which counts as a tie, and has nearly the same volume.", "No lower state came from starting with parallel spins.", "Its electrons could fill whole bands, but these overlap the next by at least 1.14 eV."]}, "run_times": {"relaxation_and_ground_state": ["The learned potential PET-MAD, first guess at the structure, which DFT may not use (20 atoms): 9 s on 4 vCPUs (AMD EPYC).", "r²SCAN single point, 6 runs (20 atoms): from 36 s (18 k-points, spin-polarised) to 85 s (168 k-points) on 4 vCPUs, summing to 5.6 min.", "r²SCAN relaxation, 3 runs (20 atoms): from 76 s (32 k-points, 5 steps) to 7.4 min (72 k-points, 12 steps) on 4 vCPUs (Intel Xeon), summing to 15 min.", "r²SCAN relaxation (20 atoms, 168 k-points, 7 steps): 85 s on 16 vCPUs (AMD EPYC).", "r²SCAN single point with band energies (20 atoms, 90 k-points, bands at 156 k-points): 4.1 min on 4 vCPUs (Intel Xeon 6975P-C).", "r²SCAN single point with density of states (20 atoms, 45 k-points, 360-point k-mesh for the density of states): 1.9 min on 4 vCPUs (Intel Xeon 6975P-C).", "r²SCAN+SOC single point with density of states (20 atoms, 45 k-points, 360-point k-mesh for the density of states): 6 s on one H100 GPU.", "Together these used 2.1 vCPU-hours and 6 s of an H100."]}}